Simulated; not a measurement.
{"material": "amorphous Hf₅₀Zr₃₄Al₁₆ oxynitride with 23% N", "family": "amorphous high-κ oxides", "design": {"base": "Hf", "second": "Al", "second_percent": 16, "third": "Zr", "third_percent": 34, "fourth": null, "fourth_percent": 0, "nitrogen": 23}, "nominal_atomic_percent": {"Al": 5.88, "Hf": 18.37, "N": 14.55, "O": 48.71, "Zr": 12.49}, "method": "One cell of this glass, which learned potentials quenched from the melt and DFT then relaxed. One cell's values scatter about the glass's. Springs kept the hot anions from pairing. So fast a quench leaves more disorder than a real glass has, and the composition may really crystallise or unmix. VASP then calculated the cells in r²SCAN+rVV10 at one k-point, without spin. A cell counts as relaxed if no force is over 0.15 eV/Å. A learned potential proposes how the ions follow a strain or a field, and directions in which it slides are pinned. That can leave one cell's modulus a fifth too high. The moduli are Voigt's averages, an upper bound. Neighbours are counted within 1.32 times the cation's usual distance to its three nearest anions, and their means are over the cations. The mean bond length averages each kind of bond's median. The formation energy is from the elements' crystals and molecules, whose runs had their own cutoff and k-meshes, with no correction. The electrons' responses are plain r²SCAN's. The spectrum is of independent electrons on a finer mesh, with the empty bands raised by HSE06's shift. Tauc's line is fitted where α is 30,000 to 200,000 per cm, and no gap is given where it ends well below the cells' lowest transitions. The index is at 633 nm, from ε∞ in a finite field, with that spectrum's dispersion.", "check_against_measurements": {"summary": "Against measurements on dense films and bulk glasses of oxides and oxynitrides, this method's mean error, and its root-mean-square error in a change, were: density 1% low and 5% (45 cases); Young's modulus 18% low and 21% (29 cases); index 1% high and 3% (34 cases); dielectric constant κ 3% low and 37% (76 cases); Tauc gap 13% low and 23% (31 cases, and 1 with no value). Over amorphous materials of all sorts, they were 1% high and 2% for 50 bond lengths, and 1% high and 13% for 53 coordination numbers. No formation energy or thermal conductivity was compared.", "properties": {"density": {"bar": "met", "least_change_taken_as_resolved": "12%"}, "Young's modulus": {"bar": "missed, with an error in a change of 21% (23% among films), against a bar of 11% and 64% for predicting no change", "least_change_taken_as_resolved": "26%"}, "refractive index": {"bar": "missed, with an error in a change of 4.1% among films, against a bar of 3.5% and 19% for predicting no change", "least_change_taken_as_resolved": "7%"}, "dielectric constant κ": {"bar": "missed, with an error in a change of 37% (45% among films), against a bar of 15% and 90% for predicting no change", "least_change_taken_as_resolved": "57%"}, "Tauc gap": {"bar": "missed, with an error in a change of 23%, against a bar of 9% and 39% for predicting no change", "least_change_taken_as_resolved": "26%"}, "mean bond length": {"bar": "missed, with an error in a change of 2.7% among films, against a bar of 2% and 22% for predicting no change", "least_change_taken_as_resolved": "4%"}, "mean coordination number": {"bar": "missed, with an error in a change of 13% (15% among films), against a bar of 10% and 69% for predicting no change", "least_change_taken_as_resolved": "17%"}}}, "known_limit": "In the comparison with measurements, five of nine films with much La or Zr had a calculated κ of 1.6 to 1.8 times the measured one, though two of LaLuO₃ had a third too little. So a rise in κ that comes from adding either may not be real.", "atoms_in_the_cell": {"Al": 6, "Hf": 18, "N": 14, "O": 48, "Zr": 12}, "density_g_per_cm3": 7.415, "youngs_modulus_gpa": 161.506, "mean_coordination": 5.75, "mean_bond_length_angstrom": 2.086, "formation_energy_ev_per_atom": -3.137, "static_dielectric_constant": 20.358, "refractive_index": 2.248, "tauc_gap_ev": 3.627, "bulk_modulus_gpa": 154.374, "shear_modulus_gpa": 60.916, "electronic_dielectric_constant": 4.826, "hse06_gap_between_levels_at_gamma_ev": 3.875, "failures": [], "structure_from_the_learned_potential": {"cubic_cell_side_angstrom": 10.692, "positions_angstrom": {"Al": [[3.873, 7.691, 6.263], [7.004, 3.89, 9.641], [8.153, 4.666, 5.861], [6.323, 9.73, 5.757], [7.233, 6.988, 7.445], [2.978, 2.005, 5.437]], "Hf": [[5.5, 1.06, 3.066], [6.709, 4.127, 2.463], [0.11, 0.622, 10.625], [3.736, 1.55, 10.403], [5.576, 1.903, 7.53], [7.434, 8.663, 0.987], [0.525, 3.724, 5.004], [5.535, 9.25, 8.569], [9.203, 5.932, 9.862], [8.744, 2.239, 7.932], [1.626, 1.901, 8.198], [1.566, 4.856, 10.663], [3.508, 3.935, 2.371], [9.052, 9.195, 8.297], [6.916, 1.07, 0.227], [1.935, 7.884, 8.668], [3.965, 9.184, 0.893], [5.608, 7.573, 3.176]], "N": [[5.578, 7.821, 0.876], [6.956, 2.027, 9.037], [2.002, 0.762, 9.837], [7.199, 8.814, 7.079], [3.524, 8.07, 2.679], [10.234, 9.486, 9.964], [3.701, 8.485, 7.897], [0.44, 8.717, 7.448], [0.615, 5.641, 4.74], [9.995, 2.801, 3.559], [4.884, 10.536, 10.115], [9.027, 6.962, 8.077], [7.605, 8.051, 2.961], [5.068, 8.566, 4.996]], "O": [[3.512, 5.209, 4.029], [9.498, 3.455, 6.238], [4.166, 5.924, 6.511], [7.248, 3.817, 4.625], [2.021, 3.379, 6.45], [10.44, 1.871, 8.92], [8.837, 6.162, 5.342], [6.004, 7.219, 8.77], [8.914, 1.271, 0.591], [9.382, 0.22, 7.142], [0.297, 7.373, 2.569], [6.754, 5.424, 6.641], [10.272, 4.47, 0.257], [3.748, 2.323, 8.514], [5.419, 0.027, 7.063], [6.59, 10.403, 1.757], [7.408, 2.125, 2.779], [2.326, 8.511, 10.669], [0.598, 6.643, 10.073], [5.254, 1.98, 1.158], [1.803, 0.89, 6.436], [8.548, 5.014, 2.467], [5.345, 4.365, 9.002], [2.072, 2.578, 3.916], [1.505, 10.345, 4.23], [1.662, 6.22, 7.498], [5.044, 4.879, 1.41], [0.527, 2.153, 1.344], [1.633, 3.847, 8.924], [9.045, 7.418, 0.612], [5.048, 3.133, 3.512], [4.106, 0.816, 4.647], [2.439, 7.938, 5.195], [0.488, 10.237, 1.696], [7.485, 9.737, 9.814], [7.305, 2.101, 6.457], [6.799, 0.277, 4.541], [7.247, 5.59, 10.382], [3.218, 5.858, 9.658], [10.152, 8.319, 4.994], [2.103, 5.361, 1.874], [2.865, 3.266, 0.594], [7.414, 3.301, 0.625], [4.471, 3.07, 6.18], [8.557, 4.125, 8.732], [3.823, 0.022, 2.239], [9.78, 0.427, 4.43], [6.086, 5.758, 3.666]], "Zr": [[0.22, 10.031, 5.849], [5.25, 6.079, 10.29], [5.232, 4.716, 5.205], [8.285, 1.818, 4.599], [3.229, 4.662, 7.88], [0.581, 1.093, 3.105], [3.335, 9.579, 4.077], [0.336, 8.359, 0.73], [9.182, 6.855, 3.437], [9.414, 3.138, 1.56], [10.596, 6.915, 6.424], [2.008, 6.635, 3.578]]}}, "structure_relaxed_by_dft": {"cubic_cell_side_angstrom": 10.676, "positions_angstrom": {"Al": [[3.871, 7.667, 6.262], [6.985, 3.887, 9.613], [8.148, 4.641, 5.862], [6.327, 9.701, 5.739], [7.224, 6.958, 7.441], [2.98, 2.01, 5.432]], "Hf": [[5.497, 1.067, 3.074], [6.696, 4.124, 2.443], [0.106, 0.625, 10.611], [3.74, 1.583, 10.365], [5.565, 1.891, 7.497], [7.424, 8.667, 0.977], [0.533, 3.714, 4.996], [5.55, 9.243, 8.555], [9.184, 5.909, 9.859], [8.725, 2.234, 7.918], [1.613, 1.901, 8.178], [1.558, 4.842, 10.648], [3.484, 3.926, 2.388], [9.038, 9.171, 8.28], [6.893, 1.087, 0.232], [1.938, 7.876, 8.655], [3.942, 9.194, 0.886], [5.593, 7.553, 3.155]], "N": [[5.56, 7.832, 0.874], [6.934, 2.024, 9.014], [2.011, 0.768, 9.822], [7.194, 8.779, 7.058], [3.494, 8.074, 2.67], [10.189, 9.472, 9.966], [3.71, 8.478, 7.896], [0.424, 8.705, 7.446], [0.606, 5.626, 4.728], [9.992, 2.79, 3.556], [4.893, 10.545, 10.114], [9.013, 6.946, 8.075], [7.581, 8.044, 2.953], [5.063, 8.542, 4.985]], "O": [[3.528, 5.232, 4.021], [9.492, 3.429, 6.225], [4.17, 5.912, 6.507], [7.253, 3.811, 4.604], [2.016, 3.37, 6.445], [10.417, 1.847, 8.91], [8.817, 6.145, 5.347], [6.008, 7.211, 8.767], [8.898, 1.258, 0.594], [9.347, 0.228, 7.125], [0.283, 7.362, 2.568], [6.747, 5.389, 6.648], [10.253, 4.443, 0.239], [3.728, 2.321, 8.469], [5.43, 0.014, 7.046], [6.591, 10.394, 1.759], [7.404, 2.127, 2.763], [2.319, 8.499, 10.642], [0.595, 6.626, 10.06], [5.237, 1.991, 1.177], [1.8, 0.892, 6.408], [8.541, 4.997, 2.451], [5.318, 4.351, 8.992], [2.098, 2.584, 3.894], [1.498, 10.309, 4.216], [1.667, 6.215, 7.483], [5.021, 4.89, 1.416], [0.533, 2.157, 1.336], [1.622, 3.84, 8.907], [9.021, 7.392, 0.623], [5.047, 3.141, 3.51], [4.108, 0.827, 4.662], [2.427, 7.933, 5.211], [0.531, 10.211, 1.677], [7.462, 9.722, 9.782], [7.283, 2.13, 6.442], [6.795, 0.278, 4.537], [7.219, 5.574, 10.371], [3.202, 5.852, 9.645], [10.127, 8.298, 4.99], [2.062, 5.33, 1.892], [2.864, 3.269, 0.597], [7.39, 3.287, 0.606], [4.453, 3.075, 6.168], [8.545, 4.126, 8.711], [3.838, 0.021, 2.271], [9.766, 0.413, 4.403], [6.095, 5.752, 3.658]], "Zr": [[0.21, 10.01, 5.825], [5.225, 6.077, 10.285], [5.247, 4.703, 5.196], [8.281, 1.818, 4.589], [3.236, 4.646, 7.864], [0.598, 1.082, 3.088], [3.339, 9.571, 4.099], [0.329, 8.329, 0.733], [9.159, 6.835, 3.44], [9.39, 3.124, 1.557], [10.586, 6.897, 6.424], [2.01, 6.642, 3.56]]}}, "run_times": ["melt and quench on the learned potential PET-MAD-S 1.6 (with VASP's single points, to correct its pressure), 6 runs (95 to 101 atoms): 4,795 to 7,628 s each on 4 vCPUs (AMD EPYC).", "r²SCAN+rVV10 relaxation in VASP, 6 runs (95 to 101 atoms): 378 to 895 s each on 16 vCPUs (AMD EPYC).", "r²SCAN response to a field in VASP, 4 runs (98 to 101 atoms): 1,254 to 1,779 s each on 16 vCPUs (AMD EPYC, Intel Xeon).", "r²SCAN+rVV10 force constants in VASP, 4 runs (98 to 101 atoms): 670 to 908 s each on 16 vCPUs (AMD EPYC).", "r²SCAN+rVV10 elastic constants in VASP, 6 runs (95 to 101 atoms): 739 to 1,843 s each on 16 vCPUs (AMD EPYC, Intel Xeon).", "HSE06 levels in VASP, 4 runs (98 to 101 atoms): 223 to 368 s each on 16 vCPUs (AMD EPYC, Intel Xeon).", "r²SCAN optical spectrum in VASP, 4 runs (98 to 101 atoms): 653 to 1,394 s each on 16 vCPUs (AMD EPYC)."]}